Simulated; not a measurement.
{"formula": "La(CN2)Cl", "space_group": "P2_1/m", "property": "point defect", "of": {"defect": "N vacancy", "site": ["N", "2e", 0.5676, 0.25, 0.841]}, "method": {"name": "HSE06 supercell at one k-point, with the atoms held where r²SCAN left them after a search in PBEsol, and corrected for its size", "program": "VASP 6.6.1, with our DFT code for the band gap and the permittivities, and pydefect 0.10.1 for the correction", "known_error": "Seven anion vacancies' levels were 0.5 eV from measured ones on average."}, "notes": ["The remaining notes are on the crystal's structure and ground state.", "The gap in r²SCAN is typically 20 to 30% too narrow, by our tests."], "caution": "Some of these results are doubtful; see the notes after them.", "values": {"host_band_gap_eV": 4.66, "stable_charges": null, "transition_levels": [{"charges": "+1/-3", "above_valence_band_eV": null, "below_conduction_band_eV": null}]}, "structure": {"cell": {"a": 5.338, "b": 4.035, "c": 7.589, "beta": 100.43}, "sites": [["La", "2e", 0.1781, 0.25, 0.236], ["C", "2e", 0.3466, 0.25, 0.8588], ["N", "2e", 0.1225, 0.25, 0.881], ["N", "2e", 0.5676, 0.25, 0.841], ["Cl", "2e", 0.7445, 0.25, 0.4567]], "relaxed_in": "r²SCAN", "starting_structure": "a measured one from the Crystallography Open Database"}, "ground_state": {"method": "r²SCAN", "program": "our DFT code", "energy_above_hull_meV_per_atom": 0, "magnetic_order": "none"}, "notes_on_the_results": {"notes": ["Charges from +3 to −3 were calculated, in a supercell of 60 atoms whose images lie 9.7 Å apart. There, at one mean-value k-point, away from Γ, VASP relaxed 14 defect structures with PBEsol, and then, with r²SCAN, the best at each charge that the defect held. A relaxation stops, often at its first step in the second functional, once it is predicted to gain under 4 meV more in the first or 8 meV in the second, and that gain is counted. One that runs out of steps may have up to 50 meV left. The size correction (after Kumagai and Oba) uses a static permittivity of 11.7 to 17.7 by axis. Of two sites it is on the one that is lowest at a charge of +3, by 0.06 eV in PBEsol. Its other charges were started only there, and on another site its levels may differ.", "VASP then ran HSE06 on five of the defect's structures and on the perfect cell, with the atoms held. Those are the states that were stable in r²SCAN or might become so, and the hybrid hasn't tested any other charge. The valence-band top is the perfect cell's highest level, moved by r²SCAN's step from its k-point to the true top, and the gap of 4.7 eV is HSE06's by our DFT code.", "The study in r²SCAN has these doubts. The closed shell at a charge of −1 came out unstable beside a stable open one, from whose structure it wasn't started. So a lower form or spin of it may have been missed, and its energy and levels aren't settled. The hybrid ran only on its structures, so a level beside a charge of −1 isn't settled here either.", "As the Fermi level rises through the gap, the defect's charge seems to go from +1 to −3. (+1/−3) isn't settled, and came out 3.80 eV above the valence-band top and 0.86 eV below the conduction-band bottom. It takes more than one electron at once (negative U), and there the charge 0 lies 0.08 eV higher, −1 lies 0.29 eV higher and −2 lies 0.35 eV higher.", "Counting from the valence-band top, the study from r²SCAN's energies, in the same gap, has (+1/0) at 3.67 eV; (0/−3) at 3.75 eV. Not all of that study's levels are settled.", "At a charge of +1, its nearest C (at first 1.21 Å away) moves about 0.25 Å inwards. At a charge of −3, its nearest C (at first 1.21 Å away) moves about 0.25 Å inwards.", "Much of the conduction-band bottom lies on La, whose 4f levels r²SCAN misplaces, so the defect's levels are less sure than usual.", "HSE06 often makes so wide a gap too narrow, by a few tenths of an eV or, in the widest, by over 2 eV, so levels may lie further from one edge or both than is given, and one just inside the true gap may be missed."]}, "run_times": {"this_property": ["Our DFT code, r²SCAN single point (10 atoms, 60 k-points): 7 s on 4 vCPUs (Intel Xeon 6975P-C).", "Our DFT code, HSE06 single point with band energies (10 atoms, 36 k-points, bands at 3 k-points): 48 s on 16 vCPUs (Intel Xeon).", "Our DFT code, r²SCAN single point with band energies (10 atoms, 120 k-points, bands at 4 k-points): 4 s on 4 vCPUs (AMD EPYC).", "Our DFT code, r²SCAN DFPT Γ-point phonons, permittivity and Born charges with their ground state (10 atoms, 60 k-points, further k-points of its own for the field's response): 21 s on 16 vCPUs (AMD EPYC).", "pydefect, finite-size charge corrections, 20 runs: 2 to 3 s each on 4 vCPUs, summing to 47 s.", "Its runs, timed or not, include those on the perfect crystal, and the semilocal search for the defect's structures."]}}